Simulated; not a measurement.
{"formula": "C2H6NO4RbS2", "space_group": "P2_1/c", "property": "band gap", "method": {"name": "HSE06, without phonons or spin–orbit coupling, but for the values that name the coupling", "program": "dft"}, "notes": ["Coordinates of k are in the reciprocal axes of the conventional cell."], "structure": {"cell": {"a": 7.691, "b": 8.441, "c": 12.204, "beta": 107.55}, "sites": [["Rb", "4e", 0.0694, 0.0283, 0.2935], ["C", "4e", 0.3036, 0.5812, 0.5218], ["C", "4e", 0.4104, 0.1534, 0.6081], ["O", "4e", 0.0083, 0.7262, 0.4055], ["O", "4e", 0.0641, 0.6921, 0.6132], ["O", "4e", 0.3205, 0.5441, 0.247], ["O", "4e", 0.4414, 0.1251, 0.3362], ["N", "4e", 0.2341, 0.6028, 0.0319], ["H", "4e", 0.2324, 0.0321, 0.0125], ["H", "4e", 0.2835, 0.2153, 0.6017], ["H", "4e", 0.3546, 0.6011, 0.4488], ["H", "4e", 0.4137, 0.5867, 0.6026], ["H", "4e", 0.4412, 0.1538, 0.5266], ["H", "4e", 0.5214, 0.2048, 0.6767], ["S", "4e", 0.1398, 0.7286, 0.5199], ["S", "4e", 0.3849, 0.5439, 0.1463]], "relaxed_in": "r²SCAN+rVV10", "starting_structure": "a measured one from the Crystallography Open Database"}, "values": {"band_gap_eV": 7.11, "gap_type": "indirect", "valence_top_at": "zone-boundary point k = (0.5, 0.5, −0.5)", "conduction_bottom_at": "Γ", "least_direct_gap_eV": 7.2, "least_direct_gap_at": "Γ", "band_gap_with_spin_orbit_eV": 7.11}, "ground_state": {"method": "r²SCAN+rVV10", "program": "dft", "energy_above_hull_meV_per_atom": 210, "band_gap_eV": 5.97, "magnetic_order": "none"}, "notes_on_the_results": {"notes": ["Spin–orbit coupling doesn't change the gap in r²SCAN on this structure, and so is taken not to change HSE06's."], "on_the_method": {"known_error": "In our tests on 19 crystals other than halides to which it gave over 6 eV, HSE06 missed the measured gap, mostly an edge of absorption, by 0.65 eV on average, and was usually too narrow."}}, "run_times": {"this_property": ["HSE06 single point with band energies (64 atoms, 12 k-points, bands at 7 k-points): 40 s on 32 vCPUs (AMD EPYC).", "r²SCAN single point, 2 runs (64 atoms): 8 s (12 k-points) and 21 s (60 k-points) on 16 vCPUs (AMD EPYC).", "r²SCAN single point with band energies, 2 runs (64 atoms, 12 k-points): 20 s (bands at 20 k-points) and 29 s (bands at 47 k-points) on 16 vCPUs (AMD EPYC).", "r²SCAN+SOC single point with band energies (64 atoms, 12 k-points, with a search for the band edges over many further k-points): 46 s on 16 vCPUs (AMD EPYC).", "Together these used 54 vCPU-minutes.", "Of these, the runs added for a study of the band edges with spin–orbit coupling (methods run: r²SCAN, r²SCAN+SOC) used 33 vCPU-minutes.", "A calculation may also rest on runs that weren't added for it."]}}